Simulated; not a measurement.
{"formula": "RbCe2Br8", "space_group": "P-1", "property": "orbital make-up of the electronic states", "method": {"name": "r²SCAN+U (U = 1 eV on Ce), with Löwdin's projections of the states", "program": "dft", "known_error": "We haven't tested it with a U on an f shell, and without a U another choice of orbitals often changes a share by 10 to 60% of itself, and typically moves a centre by 0.1 eV, or by 0.3 for an early metal's d and 0.7 for a metal's p."}, "notes": ["The DFT code projects the states on free atoms' orbitals, made orthogonal by Löwdin's method, and our own script averages over energy, so counts and shares are approximate.", "A shell's centre is the mean energy of the middle 80% of its filled states, over all its element's atoms, and its marks are the means around their 10% and 90% points. Its count includes its share of the bonds, so a formally empty shell has one too.", "Energies are from the Fermi level, and states are counted down to −12 eV, or −17 for Rb 4p, Ce 5d and Br 4p. A shell may have gaps between its marks, so its centre is a mean and needn't be a level. Weight in a distant band can pull a mark far out, and the centre too.", "The U lowers the filled states of the shell that it acts on and raises the empty ones, so these figures depend on its size.", "Densities of states are of both spins, and are converged to about 5%, except beside narrow peaks and in dips. Those at the Fermi level are averaged over about 0.1 eV, so beside a steep edge they take in its tail.", "The empty d shell of Rb isn't projected on, though those of Ca, Sr and Ba are. So the other atoms' figures take in part of that weight, and can read up to about a fifth higher than they would beside one of those three.", "Most metals' empty p shells aren't projected on, so their neighbours' counts and shares take in part of that weight.", "The d shell of Ce is wide enough to take in part of the neighbours' states, so its weight in the filled states and at the Fermi level can be too high.", "These states are calculated without spin–orbit coupling, which would split Br 4p, Ce 4f and Rb 4p.", "The remaining notes are on the crystal's structure and ground state.", "r²SCAN+U can choose the wrong magnetic order, or give one to a crystal that really has none."], "caution": "The crystal's structure or ground state is in some doubt; see the notes after the results.", "structure": {"cell": {"a": 7.177, "b": 7.236, "c": 8.705, "alpha": 82.14, "beta": 73.81, "gamma": 77.93}, "sites": [["Rb", "1a", 0, 0, 0], ["Ce", "2i", 0.3209, 0.3078, 0.4424], ["Br", "2i", 0.0767, 0.6572, 0.3332], ["Br", "2i", 0.2762, 0.928, 0.6045], ["Br", "2i", 0.3172, 0.1752, 0.1629], ["Br", "2i", 0.4009, 0.4308, 0.7186]], "relaxed_in": "r²SCAN+U (U = 1 eV on Ce)", "starting_structure": "a guess, made by putting other elements into another crystal's structure, and relaxing or resizing it with learned potentials"}, "values": {"filled_shells": {"Rb 4p": {"electrons_per_atom": 6.0, "centre_eV": -9.97, "lower_mark_eV": -10.0, "upper_mark_eV": -9.9}, "Ce 5d": {"electrons_per_atom": 1.9, "centre_eV": null, "lower_mark_eV": null, "upper_mark_eV": -1.3}, "Ce 4f": {"electrons_per_atom": 1.0, "centre_eV": -0.67, "lower_mark_eV": -1.9, "upper_mark_eV": 0.0}, "Br 4p": {"electrons_per_atom": 5.3, "centre_eV": -1.78, "lower_mark_eV": -3.0, "upper_mark_eV": -0.8}}, "states_at_the_fermi_level_per_eV_per_atom": 0.85, "mean_states_per_eV_per_atom_in_ranges_from_the_fermi_level": {"−1.5 to 0 eV": 1.23, "−0.3 to 0 eV": 0.3, "0 to 0.3 eV": 0.31, "0 to 1.5 eV": 0.43}, "shares_at_the_fermi_level_percent": {"Ce 4f": 94, "Br 4p": 6}, "states_at_the_fermi_level_per_eV_per_atom_of_its_element": {"Ce 5d": 0.006, "Ce 4f": 4.38, "Br 4p": 0.071}}, "ground_state": {"method": "r²SCAN+U", "program": "dft", "energy_above_hull_meV_per_atom": 49, "magnetic_order": "ferromagnetic", "kind_of_order_is_decided_in_this_method": false}, "notes_on_the_results": {"notes": ["Part of Ce 5d lies far down, among the s bands, which pull its lower mark down to −13.2 eV, and can pull its centre too, which comes out at −3.45 eV, so neither is given as a value.", "Within 1.5 eV of the Fermi level the density of states, per eV and atom and averaged over about 0.1 eV, is highest (2.42) at +1.20 eV. It stays above half of that from +1.07 to +1.33 eV. Unaveraged, it is under 0.002, as in a gap or a very light band, from about +0.13 to +1.12 eV.", "The remaining notes are on the crystal's structure and ground state.", "The crystal's relaxation moved far from the starting structure.", "The crystal's relaxation began in space group C2/m with 11 atoms in the primitive cell, and didn't keep that symmetry.", "The magnetic order is undecided, since the lowest states are too close to rank with confidence.", "An earlier run with moments ended about 12 meV per atom below the ground state that is given, in a state of the electrons that the final runs didn't find again. So the crystal's energy is probably too high by about that, and the differences between its magnetic orders are in doubt.", "The electrons with a U may settle in several states, and this is the lowest that a search found in this cell. An order of f orbitals can distort a crystal far more here than it really does.", "The ground state's Fermi level lies less than 0.1 eV above a gap of about 0.5 eV, with 1 electron between them for every 11 atoms, and less than 0.1 eV below a gap of about 1.0 eV, with 1 hole between them for every 11 atoms.", "The crystal comes out as a metal with its U, which suits insulators: a U favours moments, and an order of charges or orbitals that would open a gap can be missed."]}, "run_times": {"this_property": ["r²SCAN+U single point with density of states (11 atoms, 150 k-points, 800-point k-mesh for the density of states, spin-polarised): 5.1 min on 16 vCPUs (Intel Xeon)."]}}